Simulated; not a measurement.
{"film": "amorphous GeSe₂", "gas": "CH₃OH", "bond": "Ge–Se", "reaction": "Ge–Se + CH₃OH → Ge–OCH₃ + H–Se", "method": "Plane-wave PAW DFT in VASP 6.6.1, at Γ, in fixed periodic cells with one molecule and no spin. The learned potential PET-MAD, with D3(BJ), proposed paths from each bond's roomiest sides, chose the bonds that DFT repeats, and chose the optimiser's steps. r²SCAN+rVV10 converged every minimum and saddle on its own forces at 400 eV, and relaxed down both sides of each saddle. Vibrations, and the energies that an outcome or a doubt quotes, are also at those settings. The other energies are single points at those structures, at 600 eV and with harder PAW datasets for most non-metals, in r²SCAN+rVV10, r²SCAN, rev-vdW-DF2 and PBE0-D3(BJ), of which the last three may prefer other structures. The top and the products were also tried as a triplet and with opposed spins, in r²SCAN+rVV10.", "cells": "The film is modelled by 6 periodic cells, with no surface, which were chosen from 10 for a low energy and a wide gap. First a learned NEP potential quenched them from the melt at a median of about 0.5 K/ps under 0.3 GPa, and the learned PET-MAD-S 1.6 annealed those. r²SCAN, in an earlier build of our DFT code, then aged each by keeping whichever of over 100 local disturbances lowered it, and r²SCAN+rVV10 relaxed it to zero stress. This record uses 3 of them, with their atoms relaxed again in VASP.", "atoms_in_a_cell": {"Ge": 34, "Se": 68}, "check_against_measurements": "These reactions missed our check against the literature, which is thin, and covers only H₂O and H₂ at Si–O, Ge–O, Si–Si and Si–N. With zero-point energies, r²SCAN+rVV10's lowest energies of reaction were 0.5 to 1.6 eV under four measured enthalpies, in silica, a sodium silicate and amorphous silicon, with one sign right. That mean error of 1.1 eV, or 530% of their size, misses both our first mark of 35% and the looser 0.3 eV that replaced it. Looking afterwards, we found each measured value between our lowest and typical ones, so these quickly made cells' most strained bonds are probably weaker than those that such measurements see. Only two of three measured orders were right, as H₂ came out harder to free from silicon than from its nitride. Two barriers met their mark of 25% on average, which says little: H₂'s release from silicon was 36% too high, and SiO₂'s typical barrier for H₂O matched a value that a model only extrapolates from the growth of cracks.", "known_errors": "In 14 such reactions of small molecules, all four functionals put the top too low against CCSD(T), by 0.16 to 0.23 eV on average (12 to 18%). So their agreement doesn't bound the error, and a rate may be 10³ to 10⁴ times too high at 25 °C, though tunnelling would raise the true one. Their energies of reaction were 0.03 to 0.05 eV off (4 to 8%). At 26 bonds in films, none of them a sulphide or selenide, our second DFT code agreed in r²SCAN+rVV10 to about 0.01 eV (1 to 2%). So did a 2×2×2 mesh, but for In₂O₃ and silicon's Si–Si, where it was 0.05 to 0.08 eV higher (3 to 13%). The search can miss the molecule's lowest pose near a bond, which leaves a barrier too low. The rest is by the learned potential. In a cell twice as wide, tops moved by 0.05 eV on average (3%) and products by 0.08 eV (13%), mostly down. The choice of random bonds leaves a typical value unsure by about 0.2 eV (11% of a top, and 27% of an energy of reaction), and a lowest value depends on these cells' few most strained bonds. In eight cases of silicon's compounds with no metal, a search with twice the effort moved no lowest or median top or energy of reaction by over 0.07 eV (7% of their mean size).", "definitions": "The molecule H–Y splits across one of the film's bonds M–X, to give M–Y and X–H. Here M is Ge, X is Se, and Y is the molecule's O. Energies over the free gas include the strain of making room in a cell of fixed volume, which a surface would spare, and which can outweigh the bonds' own energies in a dense film or for a large molecule. The molecule reacts alone, inside the film. A second molecule, a surface, a charge or a radical can lower the barrier greatly. Other reactions, as where H goes to an atom that isn't bonded to M, weren't searched, and may be easier or end lower. These products too may lie lower once they have moved further apart. The top is the path's highest saddle, and the barrier counts from the lowest minimum found before it, which is usually the intact molecule near the bond or bound to M. Its way through the film to that minimum isn't included, and may be the slower step. The potential also proposed other forms of the molecule and of the products near the path's two ends, and the ways between those and the path weren't followed. The energy of reaction is that of the products' lowest form found. Where the film relaxed lower once the gas was taken away, energies count from that. Rates are for one bond, by harmonic transition-state theory, with no tunnelling or back reaction. Only the molecule, M, X and X's own H vibrate, none more softly than 60 cm⁻¹. A prefactor goes with the barrier as given, and so holds the zero-point term. The rate at 1 bar is the rate once there times the chance that a molecule is there, in equilibrium with an ideal gas, and free energies have each gas at 1 bar. The film needn't last at these temperatures.", "search": "The cells have 393 such bonds. The potential searched 24 at random, and 24 more whose tops or products were their cell's lowest in a quicker look at the rest. At the random ones it found a saddle at 20, the molecule falling apart once it was put there at 1, the molecule splitting at another bond first at 1, products that didn't last at 1 and no path at 1. Those counts aren't DFT's.", "summary_eV": {"the lowest top over the free gas": {"r²SCAN+rVV10": 0.14, "r²SCAN": 0.49, "rev-vdW-DF2": 0.15, "PBE0-D3(BJ)": 0.21, "note": "Of the 6 bonds studied, the molecule splits at another bond first at 1."}, "the barrier at the bond with the lowest top": {"r²SCAN+rVV10": 0.75, "r²SCAN": 0.77, "rev-vdW-DF2": 0.72, "PBE0-D3(BJ)": 0.8, "note": "Of the 6 bonds studied, the molecule splits at another bond first at 1."}, "the lowest energy of reaction": {"r²SCAN+rVV10": -0.17, "r²SCAN": 0.17, "rev-vdW-DF2": -0.07, "PBE0-D3(BJ)": -0.14}, "a typical top over the free gas": {"r²SCAN+rVV10": 1.15, "r²SCAN": 1.53, "rev-vdW-DF2": 1.1, "PBE0-D3(BJ)": 1.24, "note": "It's over 3 bonds."}, "a typical barrier": {"r²SCAN+rVV10": 1.49, "r²SCAN": 1.51, "rev-vdW-DF2": 1.39, "PBE0-D3(BJ)": 1.59, "note": "It's over 3 bonds. A rearrangement of the film's own is taken out of it. "}, "a typical energy of reaction": {"r²SCAN+rVV10": 0.68, "r²SCAN": 1.06, "rev-vdW-DF2": 0.67, "PBE0-D3(BJ)": 0.73, "note": "It's over 3 bonds."}}, "methods_agree_on": {"the sign of the lowest energy of reaction": false, "the sign of a typical energy of reaction": true, "the order of the bonds' tops": true, "the order of their energies of reaction": true}, "bonds": [{"cell": 1, "atoms_M_and_X": [32, 83], "chosen_for": "being typical", "outcome": "The path has 2 saddles. The barrier counts from another minimum of the molecule's, which lies 0.70 eV under the path's start. The products' lowest form is 0.13 eV under the path's own end. By its atoms' positions, the film at the minimum before the top is in another of this cell's known forms, which with no gas lies 0.18 eV under this bond's reference, so that energy counts from that form. The steps' energies, and any difference from the path's start or end, don't allow for that.", "over_the_free_gas_and_the_bare_film_eV": {"before the top": {"r²SCAN+rVV10": -0.49, "r²SCAN": -0.16, "rev-vdW-DF2": -0.47, "PBE0-D3(BJ)": -0.49}, "top": {"r²SCAN+rVV10": 1.09, "r²SCAN": 1.46, "rev-vdW-DF2": 0.99, "PBE0-D3(BJ)": 1.12}, "products": {"r²SCAN+rVV10": 0.67, "r²SCAN": 1.04, "rev-vdW-DF2": 0.64, "PBE0-D3(BJ)": 0.66}}, "barrier_eV": {"r²SCAN+rVV10": 1.58, "r²SCAN": 1.61, "rev-vdW-DF2": 1.45, "PBE0-D3(BJ)": 1.6}, "r²SCAN+rVV10": {"zero-point_energies_to_add_eV": {"before the top": 0.03, "top": 0.01, "products": -0.05}, "top's_imaginary_wavenumber_with_the_rest_of_the_film_held_per_cm": 74, "each_step's_start,_saddle_and_end_over_the_path's_start,_at_the_search's_settings,_eV": [[0.0, 1.03, 0.76], [0.76, 0.78, 0.75]], "bare_film": {"M's_neighbours_Å": "Se 2.35, Se 2.35, Se 2.37, Se 2.37", "X's_neighbours_Å": "Ge 2.37, Ge 2.38", "angles_at_X_from_M_degrees": [99], "distances_Å": {"M–X": 2.37}, "Bader_charges": {"M": 0.99, "X": -0.51}, "gap_at_Γ_eV": {"r²SCAN+rVV10": 1.29, "PBE0-D3(BJ)": 2.59}}, "before the top": {"distances_Å": {"M–X": 2.36, "M–Y": 4.93, "Y–H": 0.97, "X–H": 4.3}, "Bader_charges": {"M": 0.99, "X": -0.49, "Y": -1.16, "H": 0.59}, "Y's_neighbours_Å": "H 0.97, C 1.43", "gap_at_Γ_eV": {"r²SCAN+rVV10": 1.27, "PBE0-D3(BJ)": 2.58}}, "top": {"distances_Å": {"M–X": 3.37, "M–Y": 2.04, "Y–H": 1.02, "X–H": 2.02}, "Bader_charges": {"M": 1.17, "X": -0.64, "Y": -1.19, "H": 0.59}, "gap_at_Γ_eV": {"r²SCAN+rVV10": 1.07, "PBE0-D3(BJ)": 2.25}}, "products": {"distances_Å": {"M–X": 4.01, "M–Y": 1.8, "Y–H": 4.29, "X–H": 1.48}, "Bader_charges": {"M": 1.34, "X": -0.11, "Y": -1.18, "H": -0.06}, "Y's_neighbours_Å": "C 1.43, Ge 1.80", "gap_at_Γ_eV": {"r²SCAN+rVV10": 1.29, "PBE0-D3(BJ)": 2.47}}, "atoms_about_M_at_the_top_Å": "Ge(M) 0.00 0.00 0.00; O(Y) 0.16 2.03 -0.19; Se 2.25 -0.53 -0.30; Se -0.45 0.06 2.31; Se -1.36 -1.81 -0.72; H(H) -0.32 2.22 -1.07; C -0.09 3.02 0.84; H 0.58 2.81 1.68; Se(X) -1.28 1.54 -2.71; H -1.13 2.98 1.17; H 0.14 3.99 0.41; Ge 0.53 0.84 -3.93", "rates": {"25 °C": {"log10_prefactor_per_s": 12.1, "log10_rate_once_there_per_s": -14.6, "log10_rate_at_1_bar_per_s": -15.2, "its_range_over_the_methods": [-21.2, -13.4], "free_energy_of_reaction_eV": 1.14}, "400 °C": {"log10_prefactor_per_s": 11.7, "log10_rate_once_there_per_s": -0.1, "log10_rate_at_1_bar_per_s": -4.6, "its_range_over_the_methods": [-7.3, -3.8], "free_energy_of_reaction_eV": 1.77}, "900 °C": {"log10_prefactor_per_s": 11.6, "log10_rate_once_there_per_s": 4.8, "log10_rate_at_1_bar_per_s": -0.8, "its_range_over_the_methods": [-2.4, -0.4], "free_energy_of_reaction_eV": 2.55}}}}, {"cell": 2, "atoms_M_and_X": [10, 55], "chosen_for": "being typical", "outcome": "The path has 2 saddles. The barrier counts from another minimum of the molecule's, which lies 0.27 eV under the path's start.", "over_the_free_gas_and_the_bare_film_eV": {"before the top": {"r²SCAN+rVV10": -0.48, "r²SCAN": -0.12, "rev-vdW-DF2": -0.45, "PBE0-D3(BJ)": -0.48}, "top": {"r²SCAN+rVV10": 1.24, "r²SCAN": 1.63, "rev-vdW-DF2": 1.18, "PBE0-D3(BJ)": 1.35}, "products": {"r²SCAN+rVV10": 0.74, "r²SCAN": 1.14, "rev-vdW-DF2": 0.73, "PBE0-D3(BJ)": 0.8}}, "barrier_eV": {"r²SCAN+rVV10": 1.72, "r²SCAN": 1.75, "rev-vdW-DF2": 1.64, "PBE0-D3(BJ)": 1.83}, "r²SCAN+rVV10": {"zero-point_energies_to_add_eV": {"before the top": 0.04, "top": -0.1, "products": -0.03}, "top's_imaginary_wavenumber_with_the_rest_of_the_film_held_per_cm": 641, "each_step's_start,_saddle_and_end_over_the_path's_start,_at_the_search's_settings,_eV": [[0.0, 1.42, 1.09], [1.09, 1.2, 0.98]], "bare_film": {"M's_neighbours_Å": "Se 2.37, Se 2.39, Se 2.40, Se 2.40", "X's_neighbours_Å": "Se 2.34, Ge 2.39", "angles_at_X_from_M_degrees": [102], "distances_Å": {"M–X": 2.39}, "Bader_charges": {"M": 0.96, "X": -0.22}, "gap_at_Γ_eV": {"r²SCAN+rVV10": 1.28, "PBE0-D3(BJ)": 2.39}}, "before the top": {"distances_Å": {"M–X": 2.39, "M–Y": 5.19, "Y–H": 0.97, "X–H": 5.29}, "Bader_charges": {"M": 0.96, "X": -0.2, "Y": -1.18, "H": 0.6}, "Y's_neighbours_Å": "H 0.97, C 1.42", "gap_at_Γ_eV": {"r²SCAN+rVV10": 1.28, "PBE0-D3(BJ)": 2.39}}, "top": {"distances_Å": {"M–X": 2.67, "M–Y": 1.94, "Y–H": 1.54, "X–H": 1.56}, "Bader_charges": {"M": 1.25, "X": -0.06, "Y": -1.17, "H": 0.21}, "gap_at_Γ_eV": {"r²SCAN+rVV10": 1.24, "PBE0-D3(BJ)": 2.36}}, "products": {"distances_Å": {"M–X": 4.05, "M–Y": 1.8, "Y–H": 2.15, "X–H": 1.48}, "Bader_charges": {"M": 1.34, "X": 0.07, "Y": -1.17, "H": -0.03}, "Y's_neighbours_Å": "C 1.44, Ge 1.80", "gap_at_Γ_eV": {"r²SCAN+rVV10": 1.26, "PBE0-D3(BJ)": 2.38}}, "atoms_about_M_at_the_top_Å": "Ge(M) 0.00 0.00 0.00; O(Y) 1.74 -0.22 0.83; Se -1.01 -1.06 1.90; Se -0.02 2.40 0.07; H(H) 2.27 -0.82 -0.49; Se -1.92 -0.34 -1.63; Se(X) 1.74 -0.60 -1.93; C 2.23 0.66 1.83; H 1.49 0.77 2.63; H 2.46 1.65 1.41; Se 3.07 1.35 -1.66; H 3.14 0.22 2.25; Se 1.73 -3.68 0.19", "rates": {"25 °C": {"log10_prefactor_per_s": 14.6, "log10_rate_once_there_per_s": -14.5, "log10_rate_at_1_bar_per_s": -15.5, "its_range_over_the_methods": [-22.2, -14.6], "free_energy_of_reaction_eV": 1.25}, "400 °C": {"log10_prefactor_per_s": 13.3, "log10_rate_once_there_per_s": 0.4, "log10_rate_at_1_bar_per_s": -4.6, "its_range_over_the_methods": [-7.5, -4.2], "free_energy_of_reaction_eV": 1.93}, "900 °C": {"log10_prefactor_per_s": 12.9, "log10_rate_once_there_per_s": 5.5, "log10_rate_at_1_bar_per_s": -0.6, "its_range_over_the_methods": [-2.3, -0.4], "free_energy_of_reaction_eV": 2.78}}}}, {"cell": 2, "atoms_M_and_X": [29, 91], "chosen_for": "a low top", "outcome": "The path has 2 saddles. The barrier counts from another minimum of the molecule's, which lies 0.07 eV under the path's start. The products' lowest form is 0.07 eV under the path's own end.", "over_the_free_gas_and_the_bare_film_eV": {"before the top": {"r²SCAN+rVV10": -0.56, "r²SCAN": -0.23, "rev-vdW-DF2": -0.55, "PBE0-D3(BJ)": -0.59}, "top": {"r²SCAN+rVV10": 0.27, "r²SCAN": 0.64, "rev-vdW-DF2": 0.24, "PBE0-D3(BJ)": 0.32}, "products": {"r²SCAN+rVV10": -0.08, "r²SCAN": 0.29, "rev-vdW-DF2": -0.05, "PBE0-D3(BJ)": -0.01}}, "barrier_eV": {"r²SCAN+rVV10": 0.83, "r²SCAN": 0.88, "rev-vdW-DF2": 0.78, "PBE0-D3(BJ)": 0.91}, "r²SCAN+rVV10": {"zero-point_energies_to_add_eV": {"before the top": 0.02, "top": 0.02, "products": -0.05}, "top's_imaginary_wavenumber_with_the_rest_of_the_film_held_per_cm": 67, "each_step's_start,_saddle_and_end_over_the_path's_start,_at_the_search's_settings,_eV": [[0.0, 0.72, 0.5], [0.49, 0.54, 0.46]], "bare_film": {"M's_neighbours_Å": "Se 2.38, Se 2.39, Se 2.40, Se 2.41", "X's_neighbours_Å": "Ge 2.37, Ge 2.39", "angles_at_X_from_M_degrees": [79], "distances_Å": {"M–X": 2.39}, "Bader_charges": {"M": 0.97, "X": -0.47}, "gap_at_Γ_eV": {"r²SCAN+rVV10": 1.28, "PBE0-D3(BJ)": 2.39}}, "before the top": {"distances_Å": {"M–X": 2.39, "M–Y": 5.06, "Y–H": 0.97, "X–H": 5.47}, "Bader_charges": {"M": 0.97, "X": -0.48, "Y": -1.17, "H": 0.59}, "Y's_neighbours_Å": "H 0.97, C 1.43", "gap_at_Γ_eV": {"r²SCAN+rVV10": 1.29, "PBE0-D3(BJ)": 2.41}}, "top": {"distances_Å": {"M–X": 3.12, "M–Y": 2.0, "Y–H": 1.01, "X–H": 2.1}, "Bader_charges": {"M": 1.18, "X": -0.62, "Y": -1.19, "H": 0.61}, "gap_at_Γ_eV": {"r²SCAN+rVV10": 1.23, "PBE0-D3(BJ)": 2.34}}, "products": {"distances_Å": {"M–X": 4.04, "M–Y": 1.79, "Y–H": 4.18, "X–H": 1.48}, "Bader_charges": {"M": 1.34, "X": -0.09, "Y": -1.18, "H": -0.08}, "Y's_neighbours_Å": "C 1.44, Ge 1.79", "gap_at_Γ_eV": {"r²SCAN+rVV10": 1.24, "PBE0-D3(BJ)": 2.36}}, "atoms_about_M_at_the_top_Å": "Ge(M) 0.00 0.00 0.00; O(Y) -1.68 -0.29 -1.06; Se 1.58 0.67 -1.66; Se 0.18 0.83 2.25; Se 0.22 -2.37 0.43; H(H) -2.18 0.58 -0.97; Se(X) -1.82 2.52 -0.25; C -2.52 -1.47 -1.23; Ge -2.00 1.76 1.89; H -1.91 -2.23 -1.73; H -2.88 -1.82 -0.26; H -3.34 -1.16 -1.88", "rates": {"25 °C": {"log10_prefactor_per_s": 11.3, "log10_rate_once_there_per_s": -2.7, "log10_rate_at_1_bar_per_s": -2.7, "its_range_over_the_methods": [-7.4, -1.9], "free_energy_of_reaction_eV": 0.36}, "400 °C": {"log10_prefactor_per_s": 11.0, "log10_rate_once_there_per_s": 4.8, "log10_rate_at_1_bar_per_s": 1.8, "its_range_over_the_methods": [-1.0, 2.0], "free_energy_of_reaction_eV": 0.96}, "900 °C": {"log10_prefactor_per_s": 10.9, "log10_rate_once_there_per_s": 7.3, "log10_rate_at_1_bar_per_s": 3.0, "its_range_over_the_methods": [1.4, 3.1], "free_energy_of_reaction_eV": 1.69}}}}, {"cell": 3, "atoms_M_and_X": [11, 94], "chosen_for": "low products", "outcome": "By the potential, the molecule splits at another bond first, so only these products are given, as DFT relaxed them from the potential's.", "over_the_free_gas_and_the_bare_film_eV": {"products": {"r²SCAN+rVV10": -0.17, "r²SCAN": 0.17, "rev-vdW-DF2": -0.07, "PBE0-D3(BJ)": -0.14}}, "r²SCAN+rVV10": {"zero-point_energies_to_add_eV": {"products": -0.05}, "bare_film": {"M's_neighbours_Å": "Se 2.37, Se 2.38, Se 2.38, Se 2.40", "X's_neighbours_Å": "Ge 2.38, Ge 2.38", "angles_at_X_from_M_degrees": [81], "distances_Å": {"M–X": 2.38}, "Bader_charges": {"M": 1.02, "X": -0.49}, "gap_at_Γ_eV": {"r²SCAN+rVV10": 1.04, "PBE0-D3(BJ)": 2.25}}, "products": {"distances_Å": {"M–X": 4.09, "M–Y": 1.78, "Y–H": 4.3, "X–H": 1.48}, "Bader_charges": {"M": 1.36, "X": -0.1, "Y": -1.17, "H": -0.07}, "Y's_neighbours_Å": "C 1.43, Ge 1.78", "gap_at_Γ_eV": {"r²SCAN+rVV10": 1.0, "PBE0-D3(BJ)": 2.21}}, "atoms_about_M_in_the_products_Å": "Ge(M) 0.00 0.00 0.00; O(Y) -0.05 -0.14 1.77; Se -0.99 -1.98 -0.75; Se 2.17 0.30 -0.91; Se -0.90 2.14 -0.55; C 0.50 0.94 2.55; H 0.08 1.90 2.24; H 1.59 0.97 2.45; Ge -1.38 -3.07 1.31; H 0.23 0.75 3.59; Se(X) 0.10 -2.66 3.10; H(H) -0.23 -3.99 3.67", "rates": {"25 °C": {"free_energy_of_reaction_eV": 0.29}, "400 °C": {"free_energy_of_reaction_eV": 0.92}, "900 °C": {"free_energy_of_reaction_eV": 1.69}}}}, {"cell": 3, "atoms_M_and_X": [13, 49], "chosen_for": "a low top", "outcome": "The path has 2 saddles. The barrier counts from another minimum of the molecule's, which lies 0.13 eV under the path's start.", "over_the_free_gas_and_the_bare_film_eV": {"before the top": {"r²SCAN+rVV10": -0.6, "r²SCAN": -0.28, "rev-vdW-DF2": -0.56, "PBE0-D3(BJ)": -0.59}, "top": {"r²SCAN+rVV10": 0.14, "r²SCAN": 0.49, "rev-vdW-DF2": 0.15, "PBE0-D3(BJ)": 0.21}, "products": {"r²SCAN+rVV10": 0.1, "r²SCAN": 0.44, "rev-vdW-DF2": 0.15, "PBE0-D3(BJ)": 0.11}}, "barrier_eV": {"r²SCAN+rVV10": 0.75, "r²SCAN": 0.77, "rev-vdW-DF2": 0.72, "PBE0-D3(BJ)": 0.8}, "r²SCAN+rVV10": {"zero-point_energies_to_add_eV": {"before the top": 0.03, "top": 0.01, "products": -0.07}, "top's_imaginary_wavenumber_with_the_rest_of_the_film_held_per_cm": 35, "each_step's_start,_saddle_and_end_over_the_path's_start,_at_the_search's_settings,_eV": [[0.0, 0.59, 0.52], [0.52, 0.55, 0.55]], "bare_film": {"M's_neighbours_Å": "Se 2.36, Se 2.37, Se 2.40, Se 2.40", "X's_neighbours_Å": "Ge 2.38, Ge 2.40", "angles_at_X_from_M_degrees": [81], "distances_Å": {"M–X": 2.4}, "Bader_charges": {"M": 1.0, "X": -0.53}, "gap_at_Γ_eV": {"r²SCAN+rVV10": 1.04, "PBE0-D3(BJ)": 2.25}}, "before the top": {"distances_Å": {"M–X": 2.4, "M–Y": 4.45, "Y–H": 0.97, "X–H": 3.88}, "Bader_charges": {"M": 0.99, "X": -0.54, "Y": -1.18, "H": 0.59}, "Y's_neighbours_Å": "H 0.97, C 1.43", "gap_at_Γ_eV": {"r²SCAN+rVV10": 1.07, "PBE0-D3(BJ)": 2.28}}, "top": {"distances_Å": {"M–X": 3.13, "M–Y": 2.0, "Y–H": 1.02, "X–H": 2.04}, "Bader_charges": {"M": 1.2, "X": -0.67, "Y": -1.19, "H": 0.6}, "gap_at_Γ_eV": {"r²SCAN+rVV10": 1.05, "PBE0-D3(BJ)": 2.27}}, "products": {"distances_Å": {"M–X": 3.91, "M–Y": 1.81, "Y–H": 1.55, "X–H": 1.53}, "Bader_charges": {"M": 1.32, "X": -0.37, "Y": -1.16, "H": 0.18}, "Y's_neighbours_Å": "C 1.44, Ge 1.81", "gap_at_Γ_eV": {"r²SCAN+rVV10": 1.05, "PBE0-D3(BJ)": 2.27}}, "atoms_about_M_at_the_top_Å": "Ge(M) 0.00 0.00 0.00; O(Y) 1.13 0.84 -1.42; Se -1.79 1.33 0.73; Se -0.05 -2.33 -0.29; Se 1.61 0.54 1.68; H(H) 0.51 0.75 -2.23; C 1.70 2.19 -1.32; Se(X) -1.29 0.03 -2.85; H 1.00 2.86 -0.81; Ge -0.52 -2.11 -2.62; H 2.63 2.10 -0.77; H 1.88 2.53 -2.34", "rates": {"25 °C": {"log10_prefactor_per_s": 12.4, "log10_rate_once_there_per_s": -0.3, "log10_rate_at_1_bar_per_s": -0.3, "its_range_over_the_methods": [-4.4, 0.2], "free_energy_of_reaction_eV": 0.53}, "400 °C": {"log10_prefactor_per_s": 12.0, "log10_rate_once_there_per_s": 6.4, "log10_rate_at_1_bar_per_s": 3.1, "its_range_over_the_methods": [0.5, 3.1], "free_energy_of_reaction_eV": 1.14}, "900 °C": {"log10_prefactor_per_s": 11.9, "log10_rate_once_there_per_s": 8.7, "log10_rate_at_1_bar_per_s": 3.9, "its_range_over_the_methods": [2.4, 3.9], "free_energy_of_reaction_eV": 1.9}}}}, {"cell": 3, "atoms_M_and_X": [28, 92], "chosen_for": "being typical", "outcome": "The path has one saddle. The products' lowest form is 0.12 eV under the path's own end.", "over_the_free_gas_and_the_bare_film_eV": {"before the top": {"r²SCAN+rVV10": -0.03, "r²SCAN": 0.34, "rev-vdW-DF2": 0.06, "PBE0-D3(BJ)": -0.09}, "top": {"r²SCAN+rVV10": 1.13, "r²SCAN": 1.5, "rev-vdW-DF2": 1.13, "PBE0-D3(BJ)": 1.25}, "products": {"r²SCAN+rVV10": 0.64, "r²SCAN": 0.99, "rev-vdW-DF2": 0.63, "PBE0-D3(BJ)": 0.74}}, "barrier_eV": {"r²SCAN+rVV10": 1.16, "r²SCAN": 1.16, "rev-vdW-DF2": 1.07, "PBE0-D3(BJ)": 1.34}, "r²SCAN+rVV10": {"zero-point_energies_to_add_eV": {"before the top": 0.07, "top": -0.1, "products": -0.05}, "top's_imaginary_wavenumber_with_the_rest_of_the_film_held_per_cm": 721, "bare_film": {"M's_neighbours_Å": "Se 2.36, Se 2.37, Se 2.38, Se 2.38", "X's_neighbours_Å": "Ge 2.36, Ge 2.38", "angles_at_X_from_M_degrees": [102], "distances_Å": {"M–X": 2.36}, "Bader_charges": {"M": 0.98, "X": -0.46}, "gap_at_Γ_eV": {"r²SCAN+rVV10": 1.04, "PBE0-D3(BJ)": 2.25}}, "before the top": {"distances_Å": {"M–X": 2.38, "M–Y": 2.46, "Y–H": 0.98, "X–H": 2.7}, "Bader_charges": {"M": 1.08, "X": -0.46, "Y": -1.21, "H": 0.61}, "Y's_neighbours_Å": "H 0.98, C 1.42", "gap_at_Γ_eV": {"r²SCAN+rVV10": 1.05, "PBE0-D3(BJ)": 2.26}}, "top": {"distances_Å": {"M–X": 2.59, "M–Y": 1.92, "Y–H": 1.48, "X–H": 1.59}, "Bader_charges": {"M": 1.27, "X": -0.33, "Y": -1.17, "H": 0.26}, "gap_at_Γ_eV": {"r²SCAN+rVV10": 0.99, "PBE0-D3(BJ)": 2.19}}, "products": {"distances_Å": {"M–X": 3.46, "M–Y": 1.79, "Y–H": 2.73, "X–H": 1.49}, "Bader_charges": {"M": 1.36, "X": -0.18, "Y": -1.16, "H": 0.0}, "Y's_neighbours_Å": "C 1.42, Ge 1.79", "gap_at_Γ_eV": {"r²SCAN+rVV10": 1.01, "PBE0-D3(BJ)": 2.23}}, "atoms_about_M_at_the_top_Å": "Ge(M) 0.00 0.00 0.00; O(Y) 0.16 1.11 -1.56; Se 2.00 1.01 0.80; Se 0.25 -2.06 -1.22; H(H) -0.71 2.15 -0.96; Se -1.19 -1.20 1.89; Se(X) -1.59 2.01 0.35; C 0.57 0.61 -2.81; H 1.48 0.01 -2.70; H -0.22 0.00 -3.27; H 0.81 1.45 -3.46; Ge -3.46 1.47 -1.07; Se -0.52 4.36 -2.75", "rates": {"25 °C": {"log10_prefactor_per_s": 15.4, "log10_rate_once_there_per_s": -4.1, "log10_rate_at_1_bar_per_s": -14.1, "its_range_over_the_methods": [-20.4, -14.1], "free_energy_of_reaction_eV": 1.12}, "400 °C": {"log10_prefactor_per_s": 14.0, "log10_rate_once_there_per_s": 5.3, "log10_rate_at_1_bar_per_s": -4.2, "its_range_over_the_methods": [-7.0, -4.2], "free_energy_of_reaction_eV": 1.78}, "900 °C": {"log10_prefactor_per_s": 13.6, "log10_rate_once_there_per_s": 8.6, "log10_rate_at_1_bar_per_s": -0.6, "its_range_over_the_methods": [-2.2, -0.6], "free_energy_of_reaction_eV": 2.59}}}}], "run_times": ["r²SCAN+rVV10 relaxation of the film alone, in VASP, 3 runs (102 atoms): 829 to 2,407 s each on 16 vCPUs (Intel Xeon).", "a search for the reaction's paths with the learned potential PET-MAD and D3(BJ), 3 runs (108 atoms): 3,815 to 5,608 s each on 8 vCPUs (Intel Xeon).", "r²SCAN+rVV10 search for the saddle and its two sides, in VASP, with the learned potential PET-MAD choosing the steps, 6 runs (108 atoms): 7,164 to 13,305 s each on 16 vCPUs (AMD EPYC, Intel Xeon).", "r²SCAN+rVV10 relaxation of the products, in VASP, with the learned potential PET-MAD choosing the steps, 6 runs (108 atoms): 895 to 2,077 s each on 16 vCPUs (AMD EPYC, Intel Xeon).", "single points in r²SCAN+rVV10, then rev-vdW-DF2, then r²SCAN, then PBE0-D3(BJ), in VASP, 21 runs (6 to 108 atoms): 226 to 12,464 s each on 16 vCPUs (AMD EPYC, Intel Xeon).", "r²SCAN+rVV10 vibrations of the reacting atoms, by finite differences, in VASP, 22 runs (102 to 108 atoms): 1,862 to 13,533 s each on 16 vCPUs (AMD EPYC, Intel Xeon).", "r²SCAN+rVV10 single points with no spin, opposed spins and as a triplet, in VASP, 11 runs (108 atoms): 1,412 to 3,296 s each on 16 vCPUs (AMD EPYC, Intel Xeon).", "r²SCAN+rVV10 relaxation of the film once the gas is taken out, in VASP, with the learned potential PET-MAD choosing the steps, 6 runs (102 atoms): 1,005 to 1,962 s each on 16 vCPUs (AMD EPYC, Intel Xeon).", "r²SCAN+rVV10 relaxation and vibrations of the free gas, in VASP (6 atoms): 964 s on 16 vCPUs (AMD EPYC)."]}